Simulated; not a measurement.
{"formula": "RbUS2", "space_group": "R-3m", "property": "band gap", "method": {"name": "HSE06, without phonons or spin–orbit coupling", "program": "dft", "known_error": "We have no test on such magnets, and in our tests on four magnetic dioxides of actinides HSE06 missed the measured gap by 0.3 eV on average."}, "notes": ["HSE06 with spin–orbit coupling isn't set up here for magnets.", "Spin–orbit coupling, which is left out, splits a partly filled f shell, and may change this gap markedly.", "Coordinates of k are in the reciprocal axes of the conventional cell.", "The remaining notes are on the crystal's structure and ground state.", "A partly filled 5f shell has several states in r²SCAN, and a calculation can end in one that is up to 0.1 eV per atom above the lowest, with another gap and another ranking of the magnetic orders.", "The ground state's moments on uranium are the spins alone, without the orbital moments that spin–orbit coupling brings. The real moments on uranium, and their order, may be quite different, or they may vanish.", "r²SCAN puts the filled 5f levels of uranium too high and the empty ones too low, which can close a gap, and then makes its magnetic order unreliable.", "r²SCAN+rVV10 can give a metal moments that are too large, or that the real one lacks, and can choose the wrong order."], "caution": "The crystal's structure or ground state is in some doubt; see the notes after the results.", "structure": {"cell": {"a": 4.125, "c": 23}, "sites": [["Rb", "3a", 0, 0, 0], ["U", "3b", 0, 0, 0.5], ["S", "6c", 0, 0, 0.233]], "relaxed_in": "r²SCAN+rVV10", "starting_structure": "a calculated one from the Alexandria database"}, "values": {"band_gap_eV": 0.41, "gap_type": "direct", "valence_top_at": "zone-boundary point k = (0, 0.5, 1)", "conduction_bottom_at": "zone-boundary point k = (0, 0.5, 1)", "least_direct_gap_eV": 0.41, "band_gap_with_spin_orbit_eV": null}, "ground_state": {"method": "r²SCAN+rVV10", "program": "dft", "energy_above_hull_meV_per_atom": null, "band_gap_eV": 0.0, "magnetic_order": "ferromagnetic", "kind_of_order_is_decided_in_this_method": false}, "notes_on_the_results": {"notes": ["Both edges belong to the majority spin.", "The valence bands are as high at Γ, to within 0.01 eV.", "HSE06 was started in more than one way, since it can stay in whichever state of an open shell it begins with.", "The run that is given began from the filling of the orbitals that the r²SCAN+rVV10 ground state began from, with a U on the d or f orbitals in its semilocal first stage alone.", "It ends 114 meV per atom below the state that HSE06 reaches from r²SCAN+rVV10's moments alone, on the same structure.", "The ground state has less symmetry than the structure that is given, so an edge may lie at only some of the k-points that this structure makes equivalent.", "The remaining notes are on the crystal's structure and ground state.", "The magnetic order is undecided, since the lowest states are too close to rank with confidence.", "The ground state's bands, in r²SCAN+rVV10, touch or overlap only slightly, and that functional can close a real gap.", "The f electrons can settle in several states here, and a plain start needn't reach the lowest. So after a first relaxation and search of the magnetic orders, the DFT code searched for it, on coarse settings and with no symmetry imposed. The r²SCAN+rVV10 structure and order were then found again, starting from that search's orbitals, which may have less symmetry than the structure that is given. A lower state may still exist, as in a larger cell. The crystal isn't compared with competing phases, since their orbitals weren't searched in that way. The ground state wasn't run with spin–orbit coupling, since such a run can't be started from chosen orbitals here."]}, "run_times": {"this_property": ["HSE06 single point with band energies, 6 runs (4 atoms, 196 k-points, spin-polarised): from 3.9 min to 19 min (both of those: bands at 10 k-points) on 16 vCPUs (Intel Xeon), summing to 60 min.", "PBEsol+U single point (4 atoms, 25 k-points, spin-polarised): 37 s on 4 vCPUs (Intel Xeon).", "PBEsol+U single point (4 atoms, 25 k-points, spin-polarised): 2 s on 16 vCPUs (Intel Xeon).", "PBEsol+U search for the lowest filling of the orbitals (4 atoms, 25 k-points, spin-polarised, light settings): 53 s on 4 vCPUs (Intel Xeon).", "Together these used 16 vCPU-hours."]}}